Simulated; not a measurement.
{"formula": "NbV2S", "space_group": "Cmcm", "property": "surface energy and work function", "of": {"face": "(0 1 0)", "termination": "S, with 2 V at 0.83 Å beneath it as cut"}, "method": {"name": "r²SCAN on a slab", "program": "dft", "known_error": "In our r²SCAN tests, work functions were 0.2 eV too low on average and up to 0.7 (37 faces of 16 crystals), and five elements' mean surface energies within 21% of measurement; compounds' are untested."}, "notes": ["The surface stress is rough: in our test on one face of a metal, it went from 0.8 to 1.9 N/m with the mesh and the thickness.", "The cut breaks 16.9 Nb–S (2.58 Å), 16.9 Nb–V (3.15 Å), 16.9 V–S (2.43 Å) and 16.9 V–V (2.61 Å) bonds per nm², for the two new faces together.", "The slab is bare and stoichiometric. A learned potential (PET-OMat) chose its cut and starting positions, from which r²SCAN relaxed it. A reconstruction may have been missed, and no other thickness was tried."], "structure": {"cell": {"a": 3.283, "b": 9.221, "c": 7.227}, "sites": [["Nb", "4c", 0, 0.0462, 0.25], ["V", "8f", 0, 0.3515, 0.0537], ["S", "4c", 0, 0.7615, 0.25]], "relaxed_in": "r²SCAN", "starting_structure": "a calculated one from the Alexandria database", "slab": {"atoms": 24, "thickness_A": 13.8, "surface_cell": {"a": 3.28, "b": 7.23, "gamma": 90.0}}}, "values": {"surface_energy_J_per_m2": 1.99, "work_function_eV": 4.35, "tensile_surface_stress_averaged_over_directions_N_per_m": 3.1, "outer_atoms_move_out_from_slab_middle_A": {"S": 0.02}}, "ground_state": {"method": "r²SCAN", "program": "dft", "energy_above_hull_meV_per_atom": 50, "magnetic_order": "none"}, "run_times": {"this_property": ["The learned potential PET-OMat, first guess at the structure, which DFT may not use (8 atoms): 8 s on 4 vCPUs (AMD EPYC).", "The learned potential PET-OMat, screening and relaxations of candidate slabs, 4 runs (at most 112 atoms): from 31 s (1 face) to 3.1 min (13 faces) on 16 vCPUs, summing to 5.1 min.", "r²SCAN relaxation in a fixed cell, 3 runs (cell with vacuum): from 11 s (24 atoms, 55 k-points, 6 steps) to 1.7 min (56 atoms, 20 k-points, 8 steps) on 16 vCPUs, summing to 2.8 min.", "r²SCAN single point, 6 runs: from 17 s (8 atoms, 2,601 k-points) to 2.0 min (56 atoms, 48 k-points, cell with vacuum) on 16 vCPUs (Intel Xeon), summing to 4.8 min.", "Together these used 3.4 vCPU-hours.", "These runs were for 3 cuts of its faces together."]}}